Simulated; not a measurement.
{"formula": "MgHfAu6", "space_group": "C2/m", "property": "band gap", "method": {"name": "HSE06, without phonons or spin–orbit coupling", "program": "dft", "known_error": "In our tests HSE06 closed several narrow gaps, of up to 0.3 eV, and an optical one of 0.75 eV. A zero can also be false where the real crystal has a lower symmetry."}, "structure": {"cell": {"a": 9.188, "b": 4.159, "c": 8.293, "beta": 116.9}, "sites": [["Mg", "2a", 0, 0, 0], ["Hf", "2c", 0, 0, 0.5], ["Au", "4i", 0.2493, 0, 0.8742], ["Au", "4i", 0.2505, 0, 0.3762], ["Au", "4i", 0.4983, 0, 0.2492]], "relaxed_in": "r²SCAN", "starting_structure": "a calculated one from the Alexandria database"}, "values": {"band_gap_eV": 0.0, "band_gap_with_spin_orbit_eV": null}, "ground_state": {"method": "r²SCAN", "program": "dft", "energy_above_hull_meV_per_atom": 26, "band_gap_eV": 0.0, "band_gap_with_spin_orbit_eV": 0.0, "magnetic_order": "none"}, "notes_on_the_results": {"notes": ["HSE06 with spin–orbit coupling wasn't run, since so plain a metal would have no gap with it either."]}, "run_times": {"this_property": ["HSE06 single point with band energies (8 atoms, 135 k-points, bands at 9 k-points): 30 s on 16 vCPUs (AMD EPYC)."]}}